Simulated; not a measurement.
{"formula": "V2Te", "space_group": "P4/nmm", "property": "vacancy", "of": {"defect": "V vacancy", "site": ["V", "2c", 0.25, 0.25, 0.8073], "charge": 0}, "method": {"name": "r²SCAN+rVV10 supercell, relaxed in a fixed cell", "program": "dft", "known_error": "In 25 pure metals the vacancy's energy was 0.3 eV from the measured one on average and up to 1.1 eV off; no alloy or metallic compound was checked, and of magnetic compounds only two oxides, whose O vacancies were 0.3 and 0.9 eV too high."}, "notes": ["It is in an antiferromagnetic supercell of 108 atoms that repeats every 9.7 Å.", "An element's sites are numbered in the order in which the structure lists them.", "The values leave out spin–orbit coupling.", "The remaining notes are on the crystal's structure and ground state.", "r²SCAN+rVV10 can give a metal moments that are too large, or that the real one lacks, and can choose the wrong order."], "caution": "Some of these results are doubtful; see the notes after them.", "structure": {"origin_choice": 2, "cell": {"a": 3.237, "c": 10.495}, "sites": [["V", "2c", 0.25, 0.25, 0.0676], ["V", "2c", 0.25, 0.25, 0.8073], ["Te", "2c", 0.25, 0.25, 0.3388]], "relaxed_in": "r²SCAN+rVV10", "starting_structure": "a guess, made by putting other elements into a structure that a learned potential had relaxed, and scaling its cell"}, "values": {"formation_energy_with_its_atom_put_in_its_element_eV": 1.82, "the_same_with_no_atom_moved_eV": 1.94, "element_as": "bcc V (space group Im-3m)", "change_of_net_moment_muB": 2.9}, "ground_state": {"method": "r²SCAN+rVV10", "program": "dft", "energy_above_hull_meV_per_atom": 221, "magnetic_order": "antiferromagnetic", "kind_of_order_is_decided_in_this_method": false}, "notes_on_the_results": {"notes": ["Of the sites that DFT relaxed, the cheapest is V2.", "Relaxing moves the nearest atoms: 5 V by 0.02 Å inwards on average; 4 Te by 0.03 Å inwards.", "A learned potential (PET-OMat) gave DFT its first guess, and found no other low minimum by pushing the atoms around this vacancy. A further site was relaxed only with that potential, which puts V1 higher, though it can misrank them.", "The crystal lies above a mixture that has elemental V, so V's chemical potential in it may be above the element's, which would raise the energy by as much.", "The remaining notes are on the crystal's structure and ground state.", "The magnetic order is undecided, since the lowest states are too close to rank with confidence."]}, "run_times": {"this_property": ["The learned potential PET-OMat, relaxations of a supercell with a vacancy (107 atoms, 2 defect positions): 55 s on 16 vCPUs (AMD EPYC).", "r²SCAN+rVV10 relaxation in a fixed cell, 2 runs (8 k-points, spin-polarised, 5 steps): 3.5 min (108 atoms) and 5.1 min (107 atoms) on 16 vCPUs (Intel Xeon).", "r²SCAN+rVV10 single point, 3 runs (spin-polarised): from 24 s (12 atoms, 648 k-points) to 17 min (107 atoms, 72 k-points) on 16 vCPUs (Intel Xeon), summing to 19 min.", "r²SCAN+rVV10 single point (12 atoms, 72 k-points, spin-polarised): 14 s on 4 vCPUs (Intel Xeon).", "Together these used 7.6 vCPU-hours.", "Its runs, timed or not, include those on the perfect crystal, but not any shared ones behind its element's energy."]}}